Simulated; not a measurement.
{"formula": "Cs2TlTaO4", "space_group": "Imm2", "property": "refractive index and optical absorption", "method": {"name": "r²SCAN by independent particles, moved to HSE06's gap, without excitons, local fields, phonons or spin–orbit coupling", "program": "dft", "known_error": "In our tests on 54 crystals with direct gaps over 1.2 eV, it missed the refractive index measured below the gap by 3% on average, while Abbe numbers were about a quarter too high, and absorption near the edge was often only half the measured."}, "notes": ["The onsets share the error of HSE06's gap. In our tests on 35 oxides of early transition metals to which it gave over 4 eV, HSE06's gap was always wider than the measured one, mostly an edge of absorption, by 1.0 eV on average.", "Coordinates of k are in the reciprocal axes of the conventional cell.", "The remaining notes are on the crystal's structure and ground state.", "In a wide-gap oxide of Ti, V, Nb, Ta, Mo or W, the gap in r²SCAN is typically 0 to 15% below the measured edge of absorption, by our tests.", "With spin–orbit coupling a gap in r²SCAN is usually too narrow, so it needn't be nearer the real one than the gap without."], "caution": "Some of these results are doubtful; see the notes after them.", "values": {"refractive_index_at_long_wavelengths": 1.83, "electronic_permittivity": 3.36, "refractive_index_at_589_nm": 1.87, "refractive_index_at_589_nm_by_polarisation": {"along a": 1.88, "along b": 1.87, "along c": 1.87}, "birefringence_at_long_wavelengths": 0.012, "birefringence_at_589_nm": 0.016, "abbe_number": 29, "onset_of_direct_absorption_at_1_per_μm_eV": 5.13, "onset_above_band_gap_eV": 0.36, "onset_of_direct_absorption_at_10_per_μm_eV": 5.15, "direct_absorption_at_589_nm_per_μm": 0, "efficiency_of_an_ideal_solar_cell_0.5_μm_thick_by_direct_absorption_percent": 0.0}, "structure": {"cell": {"a": 6.358, "b": 8.885, "c": 6.946}, "sites": [["Cs", "4d", 0, 0.2492, 0], ["Tl", "2a", 0, 0, 0.4584], ["Ta", "2b", 0, 0.5, 0.555], ["O", "4c", 0.2605, 0, 0.2103], ["O", "4d", 0, 0.3274, 0.4078]], "relaxed_in": "r²SCAN", "starting_structure": "a calculated one from the Open Quantum Materials Database"}, "ground_state": {"method": "r²SCAN", "program": "dft", "energy_above_hull_meV_per_atom": 5, "magnetic_order": "none"}, "notes_on_the_results": {"notes": ["Every transition is moved up by 0.68 eV, which makes the least direct gap 5.13 eV, as in HSE06. The band gap in HSE06 is 4.77 eV, and without phonons nothing is absorbed between the two.", "The transition across r²SCAN's least direct gap, at a point near k = (0.43, 0.24, 0.03), is allowed: its Kane energy 2|p|²/m is 1.02 eV, as a mean over polarisations (2.9 along a, 0.16 along b and 0.02 along c).", "The polarisations' onsets lie close together: their spread, from where one reaches 1 per μm to where all do, is 0.01 eV.", "Up to 12 eV, the mean ε₂, smoothed by 0.1 eV, has peaks of 3.3 at 6.1 eV, 5.1 at 7.8 eV and 3.2 at 10.3 eV.", "Spin–orbit coupling, which is left out, narrows the least direct gap by 0.18 eV, and may move the onsets by as much."]}, "run_times": {"this_property": ["HSE06 single point with band energies (8 atoms, 3×3×3 k-mesh, bands at 7 k-points): 12 s on 16 vCPUs (Intel Xeon).", "r²SCAN single point with independent-particle optics (8 atoms, 96 k-points, 48-point k-mesh for the optics, 76 bands, k·p interpolation between the k-points): 55 s on 4 vCPUs (Intel Xeon).", "r²SCAN single point with independent-particle optics (8 atoms, 96 k-points, 1 k-point for the optics, 24 empty bands): 22 s on 4 vCPUs (Intel Xeon).", "Together these used 8.3 vCPU-minutes."]}}